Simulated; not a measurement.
{"formula": "ZnGa4As4S", "space_group": "R3m", "property": "surface energy and band edges", "of": {"face": "(0 1 -1 2)", "terminations": ["As, with Ga at 0.35 Å, As at 0.68 Å, Ga at 1.02 Å and S at 1.37 Å beneath it as cut", "Ga, with As at 0.35 Å, Zn at 0.68 Å, As at 1.02 Å, Ga at 1.38 Å and S at 1.71 Å beneath it as cut"]}, "method": {"name": "r²SCAN on a slab", "program": "dft"}, "notes": ["The cut breaks 7.7 Ga–As (2.43 to 2.44 Å) and 1.5 Zn–S (2.44 Å) bonds per nm², for the two new faces together.", "The slab's two sides differ, so its energy and stress are their means, and any pair of numbers is in the order of the terminations.", "The slab is bare and stoichiometric. A learned potential (PET-OMat) chose its cut."], "caution": "Some of these results are doubtful; see the notes after them.", "structure": {"cell": {"a": 3.977, "c": 48.6}, "sites": [["Zn", "3a", 0, 0, 0], ["Ga", "3a", 0, 0, 0.1994], ["Ga", "3a", 0, 0, 0.3978], ["Ga", "3a", 0, 0, 0.6003], ["Ga", "3a", 0, 0, 0.7985], ["As", "3a", 0, 0, 0.1486], ["As", "3a", 0, 0, 0.5496], ["As", "3a", 0, 0, 0.7477], ["As", "3a", 0, 0, 0.9505], ["S", "3a", 0, 0, 0.3501]], "relaxed_in": "r²SCAN", "starting_structure": "a calculated one, made by putting other elements into a structure from the Materials Project or the Crystallography Open Database and relaxing it with the learned potential PET-OMat", "slab": {"atoms": 120, "thickness_A": 20.5, "surface_cell": {"a": 7.95, "b": 16.36, "gamma": 90.0}}}, "values": {"mean_surface_energy_J_per_m2": null, "ionisation_energy_eV": null, "electron_affinity_eV": null}, "ground_state": {"method": "r²SCAN", "program": "dft", "energy_above_hull_meV_per_atom": 22, "magnetic_order": "none"}, "notes_on_the_results": {"notes": ["As cut, the slab has an electric field inside, from a polar cut or from charge that passes between its sides, and it wasn't relaxed. Another termination of this face needn't have one. Such a field tilts a slab's levels, and makes its energy depend on its thickness. So its figures are unreliable, and none is given as a value.", "The remaining notes are on the crystal's structure and ground state.", "At its size, the gap in r²SCAN is typically 20 to 40% too narrow, by our tests, and can be under half the real one."], "on_the_method": {"known_error": "None applies, since it gives no value."}}, "run_times": {"this_property": ["The learned potential PET-OMat, first guess at the structure, which DFT may not use (10 atoms): 9 s on 4 vCPUs (Intel Xeon).", "The learned potential PET-OMat, screening and relaxations of candidate slabs, 4 runs (at most 128 atoms): from 31 s (1 face) to 3.1 min (14 faces) on 16 vCPUs, summing to 7.0 min.", "r²SCAN relaxation in a fixed cell, 4 runs (cell with vacuum): from 43 s (60 atoms, 3 k-points, 5 steps) to 2.8 min (90 atoms, 6 k-points, 5 steps) on 16 vCPUs (AMD EPYC), summing to 6.5 min.", "r²SCAN single point, 14 runs: from 34 s (60 atoms, 5 k-points, cell with vacuum) to 8.0 min (100 atoms, 28 k-points, cell with vacuum) on 16 vCPUs (AMD EPYC), summing to 42 min.", "r²SCAN single point, 6 runs: from 23 s (10 atoms, 78 k-points) to 74 s (60 atoms, 2 k-points, cell with vacuum) on 4 vCPUs (AMD EPYC), summing to 4.6 min.", "r²SCAN single point with band energies, 2 runs (90 atoms, cell with vacuum): 3.9 min (8 k-points, bands at 15 k-points) and 4.0 min (6 k-points, bands at 17 k-points) on 16 vCPUs (AMD EPYC).", "r²SCAN single point with band energies, 2 runs (10 atoms, bands at 1 k-point): 15 s (49 k-points) and 20 s (100 k-points) on 4 vCPUs (AMD EPYC).", "HSE06 single point with band energies (10 atoms, 100 k-points, bands at 2 k-points): 63 s on 16 vCPUs (AMD EPYC).", "HSE06 single point (60 atoms, 2 k-points, cell with vacuum): 20 min on 16 vCPUs (AMD EPYC).", "HSE06 single point (60 atoms, 5 k-points, cell with vacuum): 31 min on 32 vCPUs (AMD EPYC).", "Together these used 39 vCPU-hours.", "These runs were for 5 cuts of its faces together."]}}